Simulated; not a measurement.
{"formula": "CaF2", "space_group": "Pnma", "property": "lattice thermal conductivity", "of": {"temperature_K": 300}, "method": {"name": "the phonons' Boltzmann equation with three-phonon, four-phonon and isotope scattering, and wave-like tunnelling between branches, on forces from r²SCAN", "program": "The DFT code, phono3py 4.13 and FourPhonon 1.3, with our own scripts for the force constants", "known_error": "In our test of r²SCAN near 300 K on 7 crystals with such strongly damped phonons, it was typically a factor of 1.4 from the measured value, and mostly too low."}, "notes": ["The conductivity is a mean over directions, for the perfect lattice as it is at 0 K, whether or not that survives to this temperature.", "The force constants were fitted to the forces in 118 randomly displaced supercells, with Born charges found by perturbation theory with r²SCAN.", "The strongest bonds set the cubic forces' share, which says little of a loosely held atom.", "The carriers' medians are weighted by the heat that each mode carries, and that of the free path needn't be the product of the other two. These medians follow whichever modes still carry the heat, so more scattering can raise them.", "Branches are counted from the lowest at each wavevector.", "The phonons' mesh has 637 wavevectors, and a listed mode's share of the heat is that of all its equivalent wavevectors together. The modes nearest Γ also stand for the longer waves that the mesh misses, so their shares, and those of the lowest frequencies, depend on the mesh. The four-phonon rates are sampled at random, so the lifetime and share of a mode that is scattered mostly that way can be far off.", "Tunnelling between branches is in the conductivity, and is left out of the shares of the heat and of the medians. Tunnelling isn't calculated again for any figure in grains, with one isotope or without four-phonon scattering.", "The grains' walls are taken to scatter every phonon.", "Wavevectors q are in the reciprocal axes of the conventional cell.", "The remaining notes are on the crystal's structure and ground state.", "A real form can lie above another if it is made at high pressure or temperature. DFT can also misrank two forms, as r²SCAN puts rutile above anatase, and hcp Co above bcc.", "The gap of a halide in r²SCAN is typically 25 to 35% too narrow, by our tests."], "caution": "Some of these results are doubtful; see the notes after them.", "values": {"conductivity_W_per_m_K": 2.8, "conductivity_by_axis_W_per_m_K": {"a": 2.9, "b": 2.9, "c": 2.7}, "isotopically_pure_conductivity_W_per_m_K": 2.8, "conductivity_in_100_nm_grains_W_per_m_K": 2.6, "lattice_thermal_diffusivity_mm2_per_s": 0.96, "isochoric_heat_capacity_MJ_per_m3_K": 2.95, "heat_carriers": {"median_free_path_nm": 3.9, "median_speed_km_per_s": 3.0, "median_lifetime_ps": 1.3, "percent_of_heat_capacity_that_carries_half_the_heat": 2.3}, "frequency_below_which_heat_is_carried_cm-1": {"50%": 92, "90%": 294}, "percent_of_heat_by_frequency_cm-1": {"0 to 50": 22, "50 to 100": 32, "100 to 150": 13, "150 to 200": 9, "200 to 250": 8, "250 to 300": 6, "300 to 350": 4, "350 to 400": 2, "over 400": 4}, "percent_of_heat_by_branch": {"1": 16, "2": 21, "3": 19, "4": 5, "5": 3, "6": 2, "7 to 36": 34}, "modes_that_carry_the_most_heat": [{"branch": 3, "at": "q = (0, 0, 1/7)", "equivalent_wavevectors": 2, "frequency_cm-1": 45, "speed_km_per_s": 6.5, "lifetime_ps": 10, "percent_of_heat": 3.0}, {"branch": 3, "at": "q = (1/7, 0, 0)", "equivalent_wavevectors": 2, "frequency_cm-1": 53, "speed_km_per_s": 6.5, "lifetime_ps": 7.2, "percent_of_heat": 2.6}, {"branch": 3, "at": "q = (1/7, 0, 1/7)", "equivalent_wavevectors": 4, "frequency_cm-1": 67, "speed_km_per_s": 6.1, "lifetime_ps": 4.9, "percent_of_heat": 2.4}, {"branch": 3, "at": "q = (0, 1/13, 0)", "equivalent_wavevectors": 2, "frequency_cm-1": 43, "speed_km_per_s": 5.7, "lifetime_ps": 9.1, "percent_of_heat": 2.2}, {"branch": 2, "at": "q = (1/7, 1/13, 0)", "equivalent_wavevectors": 4, "frequency_cm-1": 38, "speed_km_per_s": 3.4, "lifetime_ps": 14, "percent_of_heat": 2.0}, {"branch": 2, "at": "q = (0, 1/13, 1/7)", "equivalent_wavevectors": 4, "frequency_cm-1": 35, "speed_km_per_s": 3.5, "lifetime_ps": 11, "percent_of_heat": 1.7}, {"branch": 3, "at": "q = (1/7, 1/13, 0)", "equivalent_wavevectors": 4, "frequency_cm-1": 68, "speed_km_per_s": 6.0, "lifetime_ps": 3.3, "percent_of_heat": 1.6}, {"branch": 2, "at": "q = (1/7, 1/13, 1/7)", "equivalent_wavevectors": 8, "frequency_cm-1": 45, "speed_km_per_s": 3.6, "lifetime_ps": 5.2, "percent_of_heat": 1.6}], "heat_capacity_weighted_anharmonic_linewidth_percent_of_frequency": 4.6, "cubic_forces_at_classical_thermal_displacements_percent_of_harmonic": 17, "four_phonon_percent_of_heat_carrying_phonons_scattering": 16, "tunnelling_percent_of_conductivity": 23}, "measured": ["Measured on CaF2 (Fm-3m): thermal conductivity 10 W/(m K) (295 K).", "Measured on CaF2 (fluorite, Fm-3m): thermal conductivity 10 W/(m K) (273 K).", "Measured on CaF2 (Fm-3m): thermal conductivity 10.1 W/(m K) (300 K).", "Measured on CaF2 (Fm-3m): thermal conductivity 9.7 W/(m K) (295 K, two-strip method).", "Measured on CaF2 (fluorite, Fm-3m): thermal conductivity 9.71 W/(m K).", "Measured on CaF2 (cubic, Fm-3m): thermal conductivity 10 W/(m K)."], "structure": {"cell": {"a": 5.927, "b": 3.563, "c": 6.972}, "sites": [["Ca", "4c", 0.2492, 0.25, 0.111], ["F", "4c", 0.3573, 0.25, 0.426], ["F", "4c", 0.479, 0.25, 0.8355]], "relaxed_in": "r²SCAN", "starting_structure": "a calculated one from the Materials Project"}, "ground_state": {"method": "r²SCAN", "program": "dft", "energy_above_hull_meV_per_atom": 35, "magnetic_order": "none"}, "notes_on_the_results": {"notes": ["The conductivity would be 16% higher without four-phonon scattering, and unchanged in the relaxation-time approximation.", "Our own correction for the longest sound waves, which phono3py's mesh samples poorly, gives 9% of the conductivity.", "At 300 K its phonons are strongly damped. Heat then also shifts their frequencies, which is left out, and can change the value by a third or more.", "A separate calculation of its harmonic spectrum, by frozen waves, found no imaginary mode at its own wavevectors.", "The remaining notes are on the crystal's structure and ground state.", "The crystal lies 35 meV per atom above another structure of this formula, a measured one (COD 2300449) in space group Fm-3m."]}, "run_times": {"this_property": ["Drawing of randomly displaced supercells: 2 s on 4 vCPUs (AMD EPYC).", "r²SCAN single point, 80 runs: from 10 s (36 atoms, 2×2×2 k-mesh) to 22 s (48 atoms, 2×2×2 k-mesh) on 4 vCPUs (AMD EPYC), summing to 21 min.", "r²SCAN single point, 42 runs (60 atoms): from 9 s (8 k-points) to 12 s (2×2×2 k-mesh) on 16 vCPUs (AMD EPYC), summing to 7.2 min.", "r²SCAN DFPT permittivity and Born charges with their ground state (12 atoms, 60 k-points, further k-points of its own for the field's response): 5 s on 16 vCPUs (AMD EPYC).", "phono3py and FourPhonon, phonon Boltzmann transport with three-phonon scattering and randomly sampled four-phonon processes, after a fit of force constants to given forces (12 atoms, 637 three-phonon q-points): 4.0 min on 16 vCPUs (Intel Xeon).", "Together these used 4.4 vCPU-hours."]}}